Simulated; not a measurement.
{"material": "amorphous SiO₂/largely crystalline HfO₂ with an oxide layer of 50% Dy and 50% Nb", "family": "dipole layers between amorphous silica and largely crystalline hafnia", "design": {"dopant": "Dy", "codopant": "Nb", "share": 50}, "added_cations_1e14_per_cm2": {"Dy": 3.63, "Nb": 3.63}, "method": "Learned potentials made this structure. NEP89 quenched the two films, and PET-MAD relaxed them, and then, with every mass set to 25 u, melted the middle of the stack at 5000 K, held it at 3200 K for 4.5 ps, cooled it to 1400 K in 9 ps and then to 100 K, and relaxed it. r²SCAN in our DFT code at 500 eV (PAW, Γ point, dipole correction) then relaxed it for up to 12 steps, towards 0.12 eV/Å. Atoms tagged 0 stayed where the potentials put them, and those tagged 2 moved as one body. The undoped stacks' and crystalline oxides' values were calculated beforehand in our DFT code, with the same PAW files. A threshold shift is the vacuum step of a blank, which is the same stack with a layer of HfO₂, less this stack's. The learned potential is poor for open 4f shells, so it melted Y in place of Dy, and only the DFT relaxation tells the two apart. There Dy is trivalent, with its 4f electrons held in the core, so their levels are left out of the gap.", "check_against_measurements": "This method missed its check: for six elements, differences between mean shifts were 0.32 V off, where 0.25 was allowed and predicting no change gives 0.44. That supports a large change's direction, and not its size. The other quantities are unchecked. Measured with Dy alone, in other stacks: about −0.25 V from a 1 nm cap, of which an unknown share reached the interface (Van Elshocht et al., Journal of Vacuum Science and Technology B 27, 209, 2009). No measured shift was compared for Nb.", "limits": "There is no silicon channel, gate metal or fixed charge, and the layer was put at the interface by hand. The potentials have no explicit long-range electrostatics. PET-MAD's energies favour large dipoles more than r²SCAN's do, so it probably exaggerates differences between layers. The slab's free faces can set its gap. The melt's height is fixed by an assumed volume for each oxide, which the added thickness mostly repeats.", "note": "This is one small glass. Its step scatters from glass to glass by 0.6 to 1.2 V, depending on the layer, so only the mean of many is a prediction. A state's shares are as our DFT code divides it among the atoms, and another division would give other shares.", "caution": "Some of these results are doubtful; see the notes after them.", "zero_of_the_shifts": "The blank only adds HfO₂ to HfO₂, which should shift nothing, yet its vacuum step lies 0.26 ± 0.05 V from that of the stack with no layer, for an unknown cause. So the zero of these shifts is unsure by about that much, and those from the blank were mostly more negative than the measured ones.", "threshold_shift_of_all_cells_V": {"mean": -0.308, "standard_error": 0.074, "cells": 126, "mean_from_the_stack_with_no_layer": -0.041}, "r2SCAN": {"vacuum_step_hafnia_less_silica_eV": -0.477, "slab_gap_eV": 2.983, "highest_filled_state_shares": {"O": 0.95, "Si": 0.0, "Hf": 0.05, "Nb": 0.0, "Dy": 0.0}, "lowest_empty_state_shares": {"O": 0.32, "Si": 0.0, "Hf": 0.08, "Nb": 0.59, "Dy": 0.02}, "threshold_shift_V": -1.116, "largest_force_left_eV_per_angstrom": 0.108, "dopants": {"Dy": {"effective_coordination_number": 5.58, "oxygen_bond_angstrom": 2.296, "share_of_its_oxygens_on_Si": 0.45, "share_of_its_oxygens_on_Hf": 0.55}, "Nb": {"effective_coordination_number": 5.16, "oxygen_bond_angstrom": 1.961, "share_of_its_oxygens_on_Si": 0.18, "share_of_its_oxygens_on_Hf": 0.73}}, "Si_O_Si_bridges": 43, "oxygens_on_one_Si": 10, "O_O_bonds": 0}, "structure_from_the_learned_potentials": {"cell_angstrom": [10.5, 10.5, 30.0], "elements": "O O O Si O O Si O O Si Si Si O O Si Si O Si O Si O Si Si Si O O Si O Si O O O Si Si O O Si O O Si O O Si O O O O O O O O O O Si O Si Si O O Si O O O O O O O O Si O O O O O O O Hf Hf Hf Hf Hf Hf O Hf O Hf O O O O Hf O Hf O O O Hf O O Hf O O O O O O Hf Hf O O O O Hf Hf O O O O O O O O O O Hf O O O O O Hf Hf Hf Hf O Hf O Hf O O O O O Hf Nb Nb O Nb Dy O O Dy O O O O Dy O Dy O O O O Nb O O O O", "tags": "100100001000001110111101111100100010100001000010111100110001100001110101211222212111111212221122221122111111212121212111212221212211222212121221111111111111111111111111", "positions_angstrom": [[2.497, 8.012, 11.288], [1.394, 6.51, 7.746], [8.62, 4.161, 5.489], [0.632, 6.097, 11.176], [8.257, 10.079, 9.028], [5.277, 7.773, 5.961], [3.845, 8.242, 6.529], [9.301, 0.424, 6.927], [4.811, 8.709, 10.171], [4.896, 7.31, 9.239], [1.675, 0.043, 9.114], [8.517, 4.153, 8.617], [9.757, 8.275, 7.66], [2.667, 0.768, 8.077], [8.223, 9.67, 10.679], [7.083, 2.05, 11.315], [5.788, 2.068, 12.282], [6.628, 7.547, 6.815], [4.528, 6.101, 10.234], [1.628, 1.132, 16.591], [4.078, 2.227, 10.266], [7.355, 7.426, 12.584], [4.367, 3.67, 6.532], [3.524, 9.266, 10.946], [9.649, 9.315, 11.381], [10.187, 4.806, 11.506], [8.578, 4.68, 11.466], [2.558, 10.468, 10.486], [2.022, 5.938, 6.364], [6.277, 7.185, 8.382], [7.309, 8.358, 11.212], [3.202, 4.806, 6.397], [3.911, 0.792, 7.067], [8.727, 9.536, 7.578], [6.573, 2.48, 9.819], [3.847, 7.892, 8.132], [3.03, 7.935, 12.853], [3.892, 2.138, 6.109], [4.679, 3.568, 8.121], [0.535, 7.675, 8.467], [0.061, 2.708, 6.658], [8.127, 3.178, 11.871], [7.195, 4.681, 6.159], [7.486, 8.92, 6.747], [1.434, 8.998, 8.711], [0.747, 5.16, 5.647], [5.819, 9.673, 18.303], [3.81, 9.864, 6.286], [0.14, 6.955, 9.887], [7.681, 0.556, 11.329], [8.503, 8.059, 13.55], [0.589, 1.855, 17.58], [7.202, 4.192, 7.697], [10.064, 4.243, 6.308], [7.939, 5.858, 12.378], [3.625, 5.528, 11.479], [5.148, 2.332, 9.049], [7.341, 6.294, 6.098], [0.371, 0.977, 8.913], [4.282, 2.544, 11.86], [3.222, 1.866, 12.791], [2.702, 7.331, 5.774], [9.688, 4.899, 7.76], [8.979, 2.593, 8.734], [5.714, 4.137, 5.681], [2.095, 5.402, 11.008], [4.291, 4.179, 12.005], [8.142, 4.946, 9.944], [9.943, 1.676, 7.782], [3.657, 6.435, 12.907], [5.21, 1.019, 8.063], [3.931, 9.357, 12.571], [9.977, 1.155, 24.511], [6.092, 7.531, 16.568], [8.409, 10.062, 18.83], [1.228, 3.549, 22.495], [2.98, 4.966, 22.976], [1.228, 2.303, 24.083], [8.234, 7.548, 24.086], [6.994, 6.295, 17.945], [6.48, 4.967, 22.976], [8.157, 3.659, 20.424], [1.673, 10.063, 16.222], [6.788, 0.98, 18.509], [8.144, 7.008, 19.506], [8.079, 3.485, 16.794], [9.897, 10.17, 20.88], [8.239, 8.797, 22.504], [5.538, 7.071, 19.297], [1.229, 6.076, 22.696], [9.98, 10.212, 22.989], [1.231, 8.798, 22.503], [1.221, 3.799, 20.297], [3.53, 7.396, 16.217], [9.984, 8.844, 24.466], [2.979, 8.846, 24.459], [8.229, 2.301, 24.081], [2.977, 3.598, 24.451], [4.474, 10.044, 15.613], [8.43, 8.834, 20.426], [9.978, 3.597, 24.456], [4.728, 0.828, 22.692], [4.862, 1.709, 19.016], [3.163, 9.96, 20.823], [6.542, 9.6, 20.84], [10.337, 7.623, 20.351], [1.644, 8.52, 20.068], [4.803, 8.728, 20.207], [4.731, 6.08, 22.688], [1.209, 10.236, 19.006], [6.477, 3.597, 24.447], [2.831, 4.855, 20.943], [2.977, 10.214, 22.985], [3.068, 0.794, 19.251], [2.984, 6.403, 24.504], [6.368, 4.783, 20.791], [8.231, 0.824, 22.697], [9.92, 5.004, 20.739], [8.548, 1.755, 17.69], [2.057, 2.058, 20.218], [2.979, 1.158, 24.507], [5.546, 4.808, 18.162], [1.227, 0.826, 22.698], [4.726, 3.554, 22.493], [6.479, 10.215, 22.985], [3.293, 4.082, 18.7], [6.481, 6.404, 24.504], [7.32, 1.946, 20.108], [8.235, 3.548, 22.495], [8.232, 6.077, 22.692], [1.502, 7.898, 16.19], [4.536, 5.368, 19.978], [4.728, 2.304, 24.077], [4.732, 7.55, 24.083], [9.98, 6.402, 24.509], [9.981, 4.964, 22.981], [10.32, 8.282, 15.093], [1.231, 7.549, 24.087], [3.457, 9.154, 18.479], [6.482, 8.846, 24.456], [3.272, 7.31, 20.37], [4.73, 8.802, 22.5], [6.477, 1.157, 24.505], [9.989, 0.882, 19.113], [4.465, 3.229, 17.488], [4.681, 8.867, 16.929], [6.064, 7.173, 13.492], [10.373, 8.771, 13.163], [5.138, 6.074, 15.097], [3.856, 4.088, 15.956], [7.11, 5.196, 15.964], [9.284, 6.253, 15.113], [1.648, 2.018, 15.245], [3.092, 1.575, 17.283], [9.624, 4.029, 15.704], [9.942, 2.561, 20.163], [2.703, 0.324, 14.082], [8.247, 4.538, 18.496], [1.249, 4.004, 16.362], [0.978, 6.023, 15.67], [2.17, 8.363, 14.108], [9.063, 6.664, 17.263], [0.644, 4.791, 18.495], [10.02, 6.313, 18.925], [6.235, 2.444, 16.95], [0.47, 7.006, 12.529], [0.674, 10.367, 13.31], [1.02, 7.5, 18.208]]}, "structure_after_r2SCAN": {"cell_angstrom": [10.5, 10.5, 30.0], "elements": "O O O Si O O Si O O Si Si Si O O Si Si O Si O Si O Si Si Si O O Si O Si O O O Si Si O O Si O O Si O O Si O O O O O O O O O O Si O Si Si O O Si O O O O O O O O Si O O O O O O O Hf Hf Hf Hf Hf Hf O Hf O Hf O O O O Hf O Hf O O O Hf O O Hf O O O O O O Hf Hf O O O O Hf Hf O O O O O O O O O O Hf O O O O O Hf Hf Hf Hf O Hf O Hf O O O O O Hf Nb Nb O Nb Dy O O Dy O O O O Dy O Dy O O O O Nb O O O O", "tags": "100100001000001110111101111100100010100001000010111100110001100001110101211222212111111212221122221122111111212121212111212221212211222212121221111111111111111111111111", "positions_angstrom": [[2.523, 8.066, 11.247], [1.394, 6.51, 7.746], [8.62, 4.161, 5.489], [0.617, 6.154, 11.218], [8.257, 10.079, 9.028], [5.277, 7.773, 5.961], [3.845, 8.242, 6.529], [9.301, 0.424, 6.927], [4.836, 8.744, 10.128], [4.896, 7.31, 9.239], [1.675, 0.043, 9.114], [8.517, 4.153, 8.617], [9.757, 8.275, 7.66], [2.667, 0.768, 8.077], [8.235, 9.725, 10.656], [7.079, 2.089, 11.317], [5.771, 2.116, 12.267], [6.628, 7.547, 6.815], [4.505, 6.149, 10.261], [1.597, 1.53, 16.394], [4.078, 2.285, 10.253], [7.36, 7.52, 12.512], [4.367, 3.67, 6.532], [3.561, 9.314, 10.907], [9.681, 9.388, 11.292], [10.166, 4.867, 11.532], [8.562, 4.739, 11.47], [2.574, 10.508, 10.471], [2.022, 5.938, 6.364], [6.277, 7.185, 8.382], [7.324, 8.414, 11.127], [3.202, 4.806, 6.397], [3.911, 0.792, 7.067], [8.727, 9.536, 7.578], [6.576, 2.487, 9.81], [3.847, 7.892, 8.132], [3.011, 8.056, 12.822], [3.892, 2.138, 6.109], [4.679, 3.568, 8.121], [0.535, 7.675, 8.467], [0.061, 2.708, 6.658], [8.096, 3.24, 11.877], [7.195, 4.681, 6.159], [7.486, 8.92, 6.747], [1.434, 8.998, 8.711], [0.747, 5.16, 5.647], [5.856, 10.142, 18.054], [3.81, 9.864, 6.286], [0.148, 6.961, 9.886], [7.692, 0.602, 11.336], [8.519, 8.177, 13.449], [0.573, 2.281, 17.389], [7.202, 4.192, 7.697], [10.064, 4.243, 6.308], [7.914, 5.944, 12.335], [3.615, 5.611, 11.532], [5.148, 2.332, 9.049], [7.341, 6.294, 6.098], [0.371, 0.977, 8.913], [4.293, 2.658, 11.828], [3.158, 2.054, 12.695], [2.702, 7.331, 5.774], [9.688, 4.899, 7.76], [8.979, 2.593, 8.734], [5.714, 4.137, 5.681], [2.084, 5.451, 11.083], [4.359, 4.286, 12.0], [8.146, 4.962, 9.933], [9.943, 1.676, 7.782], [3.612, 6.546, 12.949], [5.21, 1.019, 8.063], [3.948, 9.441, 12.525], [9.952, 1.738, 24.32], [6.092, 7.957, 16.39], [8.422, 10.549, 18.651], [1.203, 4.132, 22.304], [2.955, 5.549, 22.785], [1.202, 2.886, 23.892], [8.208, 8.131, 23.895], [6.992, 6.775, 17.809], [6.455, 5.55, 22.784], [8.112, 4.163, 20.249], [1.664, 10.444, 16.082], [6.782, 1.443, 18.372], [8.112, 7.517, 19.361], [8.069, 3.936, 16.652], [9.865, 10.714, 20.708], [8.214, 9.38, 22.312], [5.505, 7.587, 19.104], [1.204, 6.659, 22.504], [9.955, 10.795, 22.798], [1.206, 9.381, 22.311], [1.191, 4.299, 20.132], [3.517, 7.805, 16.127], [9.958, 9.427, 24.274], [2.954, 9.429, 24.268], [8.204, 2.884, 23.89], [2.952, 4.182, 24.26], [4.453, 10.424, 15.402], [8.413, 9.349, 20.249], [9.953, 4.18, 24.265], [4.703, 1.411, 22.501], [4.821, 2.145, 18.819], [3.141, 10.488, 20.645], [6.521, 10.176, 20.616], [10.292, 8.157, 20.201], [1.617, 9.018, 19.951], [4.783, 9.243, 20.032], [4.706, 6.663, 22.496], [1.178, 10.684, 18.835], [6.452, 4.18, 24.256], [2.796, 5.384, 20.738], [2.952, 10.797, 22.794], [3.008, 1.266, 19.052], [2.959, 6.986, 24.313], [6.344, 5.338, 20.58], [8.206, 1.407, 22.505], [9.892, 5.555, 20.556], [8.54, 2.245, 17.583], [1.979, 2.544, 19.992], [2.954, 1.741, 24.316], [5.505, 5.317, 17.935], [1.202, 1.409, 22.507], [4.701, 4.137, 22.301], [6.453, 10.798, 22.793], [3.289, 4.535, 18.517], [6.456, 6.987, 24.312], [7.245, 2.471, 19.955], [8.21, 4.132, 22.303], [8.206, 6.66, 22.501], [1.485, 8.253, 16.119], [4.505, 5.883, 19.777], [4.702, 2.887, 23.886], [4.707, 8.133, 23.891], [9.954, 6.985, 24.317], [9.955, 5.547, 22.789], [10.283, 8.645, 15.022], [1.206, 8.132, 23.896], [3.484, 9.66, 18.319], [6.457, 9.429, 24.265], [3.258, 7.832, 20.231], [4.705, 9.385, 22.309], [6.451, 1.74, 24.314], [9.984, 1.391, 18.964], [4.447, 3.645, 17.33], [4.697, 9.299, 16.756], [6.03, 7.338, 13.363], [10.409, 8.948, 13.092], [5.127, 6.384, 15.074], [3.826, 4.472, 15.779], [7.166, 5.652, 15.823], [9.284, 6.589, 15.018], [1.6, 2.354, 15.025], [3.05, 2.036, 17.077], [9.645, 4.406, 15.586], [9.895, 3.094, 19.99], [2.634, 0.528, 13.966], [8.225, 5.026, 18.336], [1.266, 4.371, 16.237], [0.982, 6.404, 15.604], [2.085, 8.588, 13.99], [9.072, 7.14, 17.141], [0.62, 5.248, 18.331], [10.001, 6.786, 18.806], [6.231, 2.916, 16.811], [0.456, 7.106, 12.532], [0.636, 10.578, 13.146], [1.051, 7.921, 18.123]]}, "notes_on_the_results": {"known_limit": "Where our DFT code holds a lanthanide's 4f shell in the core, it uses pslibrary's PAW files with an added f projector. That projector was set by agreement with VASP, so a repeat in VASP isn't wholly independent. "}, "run_times": ["melt and quench of 2 cells with the learned potential PET-MAD, 64 runs (168 atoms): 1,987 to 5,715 s each on 4 vCPUs (AMD EPYC, Intel Xeon).", "r²SCAN relaxation in our DFT code, 127 runs (168 atoms): 121 to 622 s each on 16 vCPUs (AMD EPYC, Intel Xeon).", "HSE06 single point in our DFT code, 4 runs (168 atoms): 424 to 1,151 s each on 16 vCPUs (AMD EPYC, Intel Xeon)."]}